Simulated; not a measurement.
{"formula": "MgSc2MoO6", "space_group": "P1", "property": "electronic permittivity and Born charges", "method": {"name": "HSE06 perturbation theory, with the ions held, on the structure from r²SCAN+U (U = 2.7 eV on Mo), in its magnetic order", "program": "dft", "known_error": "In our tests of HSE06 on 15 magnetic insulators, beside four in which it gave no value or didn't finish, the electronic permittivity was typically 6% from the measured one, and no crystal's mean error was much over 10%, except in two compounds of Eu, whose values were 20 and 51% too high, but no tested crystal had a moment on a 4d or 5d metal."}, "notes": ["The indices and the reflectance, at normal incidence, hold well below the gap and above the vibrations, and the polarisability is by Clausius and Mossotti's relation. A single permittivity is a mean over directions, and the single index and the reflectance follow from the mean electronic permittivity. The principal indices are listed lowest first, and the birefringence is their spread.", "Tensors have x along a and y in the plane of a and b, and a Born tensor is that of the atom at its site's listed position, with a row for each direction of the field. An element's sites are numbered in the structure's order.", "The structure's stability wasn't tested in HSE06.", "The remaining notes are on the crystal's structure and ground state.", "The gap in r²SCAN+U may be too narrow, but a U on Mo or W can also open a gap in a crystal that is really a metal.", "r²SCAN+U can choose the wrong magnetic order, or give one to a crystal that really has none."], "values": {"electronic_permittivity": 4.32, "refractive_index": 2.08, "principal_refractive_indices": [2.025, 2.087, 2.121], "birefringence": 0.096, "reflectance_below_the_gap": 0.123, "electronic_polarisability_Å3_per_formula_unit": 14.2, "electronic_permittivity_tensor": [[4.48, -0.06, -0.03], [-0.06, 4.33, -0.09], [-0.03, -0.09, 4.14]], "born_charges_e": [{"site": "Mg", "mean": 2.36, "tensor": [[2.38, 0.25, -0.06], [-0.27, 2.26, -0.06], [0, -0.04, 2.44]]}, {"site": "Sc1", "mean": 3.81, "tensor": [[4.35, -0.25, 0.04], [0.31, 4.3, -0.03], [-0.02, -0.12, 2.78]]}, {"site": "Sc2", "mean": 3.99, "tensor": [[3.81, -0.31, -0.04], [0.16, 3.68, -0.08], [0.01, -0.02, 4.47]]}, {"site": "Mo", "mean": 4.34, "tensor": [[4.8, -0.19, -0.24], [-0.73, 4.2, -0.4], [-0.31, -0.46, 4.0]]}, {"site": "O1", "mean": -2.41, "tensor": [[-2.51, -0.23, -0.84], [-0.24, -2.57, -0.26], [-0.95, -0.28, -2.16]]}, {"site": "O2", "mean": -2.41, "tensor": [[-2.93, 0.46, 0.17], [0.46, -1.9, 0.37], [0.21, 0.41, -2.39]]}, {"site": "O3", "mean": -2.49, "tensor": [[-2.51, 0.47, 0.05], [0.45, -2.79, 0.9], [0, 1.15, -2.17]]}, {"site": "O4", "mean": -2.39, "tensor": [[-1.8, 0.17, -0.36], [0.28, -2.9, 0.18], [-0.38, 0.05, -2.46]]}, {"site": "O5", "mean": -2.49, "tensor": [[-3.22, 0.21, 1.02], [0.1, -2.1, -0.38], [1.08, -0.45, -2.15]]}, {"site": "O6", "mean": -2.3, "tensor": [[-2.37, -0.59, 0.25], [-0.53, -2.17, -0.24], [0.36, -0.26, -2.37]]}]}, "structure": {"cell": {"a": 5.254, "b": 5.256, "c": 5.57, "alpha": 117.36, "beta": 90.37, "gamma": 119.53}, "sites": [["Mg", "1a", 0, 0, 0], ["Sc", "1a", 0.2052, 0.4234, 0.6326], ["Sc", "1a", 0.7142, 0.4241, 0.1383], ["Mo", "1a", 0.5073, 0.0109, 0.5181], ["O", "1a", 0.1089, 0.505, 0.3098], ["O", "1a", 0.3007, 0.1933, 0.8045], ["O", "1a", 0.3989, 0.1902, 0.3172], ["O", "1a", 0.6018, 0.91, 0.8107], ["O", "1a", 0.7853, 0.9049, 0.3196], ["O", "1a", 0.8987, 0.5106, 0.8154]], "relaxed_in": "r²SCAN+U (U = 2.7 eV on Mo)", "starting_structure": "a calculated one from the Alexandria database"}, "ground_state": {"method": "r²SCAN+U", "program": "dft", "energy_above_hull_meV_per_atom": 53, "magnetic_order": "antiferromagnetic"}, "run_times": {"this_property": ["HSE06 single point (20 atoms, 24 k-points, spin-polarised): 4.8 min on 16 vCPUs (Intel Xeon).", "HSE06 DFPT permittivity and Born charges with their ground state (20 atoms, 24 k-points, further k-points of its own for the field's response, spin-polarised): 3.1 min on 32 vCPUs (AMD EPYC).", "Together these used 3.0 vCPU-hours."]}}